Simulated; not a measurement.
{"formula": "Ce2IrPdGe4", "space_group": "Amm2", "property": "electric field gradients and quadrupole couplings", "method": {"name": "r²SCAN", "program": "our DFT code", "known_error": "These runs use our DFT code's usual PAW data, as the ground state did."}, "notes": ["The gradients are for atoms at rest. Vzz is the tensor's principal value of largest size. A coupling is the size of eQVzz/h, for the isotope's tabulated quadrupole moment Q (Stone, IAEA, INDC(NDS)-0833, 2021). A site's number counts its element's sites in the structure's order.", "Spin–orbit coupling is left out, which can move the gradients at and beside Ce and Ir. In our tests it moved some heavy elements' by next to nothing, and Bi's in Bi₂Se₃ by over half.", "The gradients are those of the magnetic state, whose order, uneven filling of the orbitals or slight distortion can give a site a gradient or an asymmetry that the structure's symmetry forbids. Where it makes a site's atoms differ, the largest is given. An NQR line leaves out the hyperfine field of that order, which would split it.", "The remaining notes are on the crystal's structure and ground state.", "r²SCAN leaves the 4f electron of trivalent Ce at the Fermi level, which can make an insulator a metal. A partly filled 4f shell has several states in r²SCAN, and a calculation can end in one that is up to 0.1 eV per atom above the lowest.", "r²SCAN can give a metal moments that are too large, or that the real one lacks, and can choose the wrong order."], "caution": "Some of these results are doubtful; see the notes after them.", "structure": {"cell": {"a": 4.4, "b": 4.345, "c": 17.131}, "sites": [["Ce", "2a", 0, 0, 0], ["Ce", "2b", 0.5, 0, 0.2185], ["Ir", "2a", 0, 0, 0.7894], ["Pd", "2b", 0.5, 0, 0.4317], ["Ge", "2a", 0, 0, 0.3599], ["Ge", "2a", 0, 0, 0.6491], ["Ge", "2b", 0.5, 0, 0.5748], ["Ge", "2b", 0.5, 0, 0.8578]], "relaxed_in": "r²SCAN", "starting_structure": "a calculated one from the Open Quantum Materials Database"}, "values": {"sites": {"Ce1": {"Vzz_1e21_V_per_m2": null}, "Ce2": {"Vzz_1e21_V_per_m2": null}, "Ir": {"Vzz_1e21_V_per_m2": -4.82, "asymmetry": 0.65, "Vzz_axis": "along c (towards a neighbouring Ge)", "isotope": "191Ir", "quadrupole_coupling_size_MHz": 95.2, "highest_NQR_line_MHz": 50.8}, "Pd": {"Vzz_1e21_V_per_m2": -3.09, "asymmetry": 0.13, "isotope": "105Pd", "quadrupole_coupling_size_MHz": 49.3, "highest_NQR_line_MHz": 14.7}, "Ge1": {"Vzz_1e21_V_per_m2": 9.29, "asymmetry": 0.67, "isotope": "73Ge", "quadrupole_coupling_size_MHz": 44.0, "highest_NQR_line_MHz": 7.06}, "Ge2": {"Vzz_1e21_V_per_m2": 9.69, "asymmetry": 0.65, "isotope": "73Ge", "quadrupole_coupling_size_MHz": 45.9, "highest_NQR_line_MHz": 7.39}, "Ge3": {"Vzz_1e21_V_per_m2": 11.0, "asymmetry": 0.19, "isotope": "73Ge", "quadrupole_coupling_size_MHz": 52.3, "highest_NQR_line_MHz": 8.69}, "Ge4": {"Vzz_1e21_V_per_m2": 9.1, "asymmetry": 0.63, "isotope": "73Ge", "quadrupole_coupling_size_MHz": 43.1, "highest_NQR_line_MHz": 6.95}}}, "ground_state": {"method": "r²SCAN", "program": "our DFT code", "energy_above_hull_meV_per_atom": 16, "magnetic_order": "antiferromagnetic", "kind_of_order_is_decided_in_this_method": false}, "notes_on_the_results": {"notes": ["In 10²¹ V/m², Vzz comes out as +1.55 (asymmetry 0.85) at Ce1 and +1.78 (asymmetry 0.95) at Ce2. That isn't given as a value, since the f shell may be partly filled, and this calculation can't be relied on for which of its orbitals are filled.", "At Ir, a coarser mesh of k-points changes the gradient by 15%.", "The gradient at Pd is what is left of large parts that cancel. In our repeats of gradients over 0.3 × 10²¹ V/m² that passed our other checks, our DFT code's and VASP's sizes differed by over a quarter at 3 of 36 sites of Pd.", "The gradient at Ir is less sure than the known error says.", "At Pd, Ge1, Ge2, Ge3 and Ge4, a coarser mesh of k-points may change the gradient by up to a quarter, or by 0.04 × 10²¹ V/m² where it is small.", "Where the asymmetry is near 1, Vzz's sign and axis say little.", "The remaining notes are on the crystal's structure and ground state.", "The magnetic order is undecided, since the states that were compared may fill their orbitals differently."]}, "run_times": {"this_property": ["Our DFT code, r²SCAN single point with electric field gradients (16 atoms, 576 k-points, spin-polarised): 3.3 min on 16 vCPUs (Intel Xeon).", "Our DFT code, r²SCAN single point with electric field gradients on a coarser k-mesh as a check (16 atoms, 294 k-points, spin-polarised): 4.0 min on 16 vCPUs (Intel Xeon).", "Together these used 1.9 vCPU-hours."]}}